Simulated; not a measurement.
{"formula": "YRuO3", "space_group": "Pnma", "property": "Raman spectrum", "method": {"name": "harmonic modes at Γ, from force constants by displacements in r²SCAN", "program": "The DFT code, with our own scripts for the modes and their symmetries", "known_error": "In our tests on 11 magnets with a gap, ten of them with a U, half of 62 measured Raman lines were met within 1.2%, and nine in ten within 3.8%."}, "notes": ["Only a few kinds of bond are examined in naming a mode's motion, so it may also stretch others.", "Scattering by magnons is left out.", "The remaining notes are on the crystal's structure and ground state.", "r²SCAN can choose the wrong magnetic order, or give one to a crystal that really has none."], "caution": "The crystal's structure or ground state is in some doubt; see the notes after the results.", "values": {"lines_allowed_by_symmetry": 24, "strongest_line_cm-1": null, "strongest_line_percent_of_area": null, "strongest_line_efficiency_1e-9_per_cm_per_sr": null, "total_efficiency_1e-9_per_cm_per_sr": null, "lines": [{"frequency_cm-1": 129, "symmetry": "B2g", "kinetic_energy_and_motion": "Y 92%"}, {"frequency_cm-1": 148, "symmetry": "Ag", "kinetic_energy_and_motion": "Y 94%"}, {"frequency_cm-1": 152, "symmetry": "B1g", "kinetic_energy_and_motion": "Y 61%, O 39%"}, {"frequency_cm-1": 155, "symmetry": "B3g", "kinetic_energy_and_motion": "Y 92%"}, {"frequency_cm-1": 179, "symmetry": "Ag", "kinetic_energy_and_motion": "Y 92%"}, {"frequency_cm-1": 223, "symmetry": "B2g", "kinetic_energy_and_motion": "Y 94%"}, {"frequency_cm-1": 271, "symmetry": "B3g", "kinetic_energy_and_motion": "O 94%"}, {"frequency_cm-1": 276, "symmetry": "B1g", "kinetic_energy_and_motion": "O 69%, Y 31%"}, {"frequency_cm-1": 289, "symmetry": "Ag", "kinetic_energy_and_motion": "O 94%"}, {"frequency_cm-1": 324, "symmetry": "B2g", "kinetic_energy_and_motion": "O 94%"}, {"frequency_cm-1": 353, "symmetry": "Ag", "kinetic_energy_and_motion": "O 97%"}, {"frequency_cm-1": 363, "symmetry": "B2g", "kinetic_energy_and_motion": "O 96%"}, {"frequency_cm-1": 415, "symmetry": "B1g", "kinetic_energy_and_motion": "O 94%"}, {"frequency_cm-1": 448, "symmetry": "Ag", "kinetic_energy_and_motion": "O 97%"}, {"frequency_cm-1": 467, "symmetry": "B3g", "kinetic_energy_and_motion": "O 99%"}, {"frequency_cm-1": 478, "symmetry": "Ag", "kinetic_energy_and_motion": "O 98%"}, {"frequency_cm-1": 495, "symmetry": "B2g", "kinetic_energy_and_motion": "O 97%"}, {"frequency_cm-1": 527, "symmetry": "B2g", "kinetic_energy_and_motion": "O 100%"}, {"frequency_cm-1": 562, "symmetry": "B3g", "kinetic_energy_and_motion": "O 100%; stretches Ru–O"}, {"frequency_cm-1": 563, "symmetry": "B1g", "kinetic_energy_and_motion": "O 99%; stretches Ru–O"}, {"frequency_cm-1": 566, "symmetry": "B2g", "kinetic_energy_and_motion": "O 100%; stretches Ru–O"}, {"frequency_cm-1": 569, "symmetry": "Ag", "kinetic_energy_and_motion": "O 100%; stretches Ru–O"}, {"frequency_cm-1": 605, "symmetry": "B3g", "kinetic_energy_and_motion": "O 100%; stretches Ru–O"}, {"frequency_cm-1": 629, "symmetry": "B1g", "kinetic_energy_and_motion": "O 99%; stretches Ru–O"}], "optical_modes_by_where_symmetry_allows_them": {"Raman": "7Ag + 5B1g + 7B2g + 5B3g", "infrared": "9B1u + 7B2u + 9B3u", "neither Raman nor infrared": "8Au"}}, "structure": {"cell": {"a": 5.897, "b": 7.504, "c": 5.167}, "sites": [["Y", "4c", 0.081, 0.25, 0.4677], ["Ru", "4a", 0, 0, 0], ["O", "4c", 0.4403, 0.25, 0.6303], ["O", "8d", 0.1877, 0.5583, 0.6774]], "relaxed_in": "r²SCAN", "starting_structure": "a calculated one from the Materials Cloud three-dimensional crystals database, as copied in the data set Massive Atomic Diversity"}, "ground_state": {"method": "r²SCAN", "program": "dft", "energy_above_hull_meV_per_atom": 76, "magnetic_order": "antiferromagnetic"}, "notes_on_the_results": {"notes": ["The lines' areas aren't calculated. The DFT code gives a magnet's only in a GGA, and in PBEsol without a U this one has no gap, or almost none.", "A separate calculation of its harmonic spectrum, by frozen waves, found no imaginary mode at its own wavevectors.", "The remaining notes are on the crystal's structure and ground state.", "Without a U, the gap in r²SCAN of a compound with moments on an open d shell can be several times too narrow.", "The ground state leaves out spin–orbit coupling, which is strong on Ru, and can change or remove the moments, and with them the order and any gap."]}, "run_times": {"this_property": ["r²SCAN finite-difference Γ-point phonons with their ground state (20 atoms, 160 k-points, spin-polarised): 21 min on 16 vCPUs (AMD EPYC).", "PBEsol single point (20 atoms, 54 k-points, spin-polarised): 21 s on 4 vCPUs (AMD EPYC).", "Together these used 5.7 vCPU-hours."]}}